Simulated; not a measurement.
{"formula": "Sr2FeGe2O7", "space_group": "P2_12_12", "property": "band gap and magnetic moments under pressure", "method": {"name": "r²SCAN+U (U = 2.5 eV on Fe), from cells of slightly less and more volume with the shape and atoms relaxed, at 0 K", "program": "dft", "known_error": "In our tests of r²SCAN on nine mostly stiff crystals without moments, the gap's dE/d ln V was on average 1.0 eV from the measured one and its dE/dP 7 meV per GPa, though a soft crystal's error per GPa can be many times that, and those tests say nothing of a magnet's slopes."}, "notes": ["The remaining notes are on the crystal's structure and ground state.", "In our tests on oxides, the gap in r²SCAN with a U missed measured ones by 0.5 eV on average, and was about as often too wide as too narrow.", "r²SCAN+U can choose the wrong magnetic order, or give one to a crystal that really has none.", "With a U, an order of the d orbitals can distort a crystal far more than it really does."], "caution": "Some of these results are doubtful; see the notes after them.", "values": {"gap_slope_with_pressure_meV_per_GPa": -6.5, "gap_slope_with_log_volume_eV": 0.52, "least_direct_gap_slope_with_log_volume_eV": 0.44, "log_moment_slope_with_log_volume": 0.05, "hydrostatic_bulk_modulus_GPa": 79.8}, "structure": {"cell": {"a": 8.206, "b": 8.336, "c": 5.297}, "sites": [["Sr", "4c", 0.1658, 0.3342, 0.0073], ["Fe", "2a", 0, 0, 0.5054], ["Ge", "4c", 0.1403, 0.6417, 0.5491], ["O", "2b", 0, 0.5, 0.683], ["O", "4c", 0.0764, 0.815, 0.709], ["O", "4c", 0.1369, 0.6376, 0.2239], ["O", "4c", 0.1803, 0.0867, 0.2942]], "relaxed_in": "r²SCAN+U (U = 2.5 eV on Fe)", "starting_structure": "a guess, made by putting other elements into a known structure and scaling its cell"}, "ground_state": {"method": "r²SCAN+U", "program": "dft", "energy_above_hull_meV_per_atom": 0, "band_gap_eV": 1.44, "magnetic_order": "antiferromagnetic"}, "notes_on_the_results": {"notes": ["With 2% less and more volume (steps of 0.02 in ln V), and the shape and atoms relaxed, in the same magnetic order, the pressure changes by +1.65 and −1.54 GPa, which is a bulk modulus of 79.8 GPa. Each 1% of volume changes a by 0.42%, b by 0.25% and c by 0.34%.", "The r²SCAN+U gap changes by −9 meV when squeezed and by +12 meV when stretched, so dE/d ln V is 0.52 eV and dE/dP is −6.5 meV per GPa.", "The least direct gap changes by −8 meV when squeezed and by +10 meV when stretched, so its dE/d ln V is 0.44 eV and its dE/dP is −5.6 meV per GPa.", "The integral of the spin density's size, which is 0.33 μB per atom, changes by −0.08% when squeezed and by +0.10% when stretched, so d ln m/d ln V is 0.05.", "A slope of under 1 eV in the volume is within the method's error, so even its sign is unsure.", "The remaining notes are on the crystal's structure and ground state.", "The crystal's relaxation began in space group P-42_1m with 24 atoms in the primitive cell, and didn't keep that symmetry.", "The lowest calculated mixture of competing phases rests on the fitted energy of Fe, with which that metal's compounds are usually off by 0.1 eV for each of its atoms, and seldom by over 0.3. Alloys and other metal-rich compounds of Fe are left out in r²SCAN+U, and one of them might lower the mixture."]}, "run_times": {"this_property": ["r²SCAN+U relaxation in a fixed cell, 6 runs (24 atoms, 120 k-points, spin-polarised): from 74 s (2 steps) to 3.6 min (5 steps) on 16 vCPUs (AMD EPYC), summing to 14 min.", "r²SCAN+U single point with band energies, 3 runs (24 atoms, 120 k-points, bands at 62 k-points, spin-polarised): 64 to 95 s each on 16 vCPUs (AMD EPYC), summing to 3.9 min.", "Together these used 4.8 vCPU-hours."]}}